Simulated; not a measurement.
{"formula": "C3H4LiN7O", "space_group": "P-1", "property": "spin–orbit splittings at the band edges", "method": {"name": "r²SCAN with spin–orbit coupling", "program": "dft", "known_error": "In our tests on 11 semiconductors with no atom heavier than tellurium, r²SCAN's split-off energies were typically 5% under the measured ones (in Carrier and Wei, arXiv:cond-mat/0403409), while its gaps are usually too narrow, and its spin splittings have had only one test against measurement (Sakano et al., arXiv:1205.3005)."}, "notes": ["The bands, and so the gap, were made self-consistent with spin–orbit coupling, with no atom moved.", "The crystal has an inversion, which with time reversal keeps every level twofold, so no band's spins are split.", "Coordinates of k are in the reciprocal axes of the conventional cell.", "The remaining notes are on the crystal's structure and ground state.", "The gap in r²SCAN+rVV10 is typically 20 to 30% too narrow, by our tests."], "values": {"r²SCAN_gap_without_the_coupling_eV": 4.07, "r²SCAN_gap_with_the_coupling_eV": 4.07, "valence_top_at": "zone-boundary point k = (0, 0.5, 0)", "conduction_bottom_at": "zone-boundary point k = (0.5, −0.5, 0.5)", "valence_spin_splitting_meV": 0, "valence_spin_splitting_coefficient_α_eV_Å": 0, "conduction_spin_splitting_meV": 0, "conduction_spin_splitting_coefficient_α_eV_Å": 0}, "structure": {"cell": {"a": 3.385, "b": 9.813, "c": 10.438, "alpha": 115.7, "beta": 89.79, "gamma": 99.26}, "sites": [["Li", "2i", 0.0112, 0.3208, 0.0007], ["C", "2i", 0.0815, 0.7614, 0.3146], ["C", "2i", 0.2056, 0.5496, 0.3126], ["C", "2i", 0.2854, 0.7755, 0.5478], ["O", "2i", 0.4545, 0.2152, 0.0009], ["N", "2i", 0.0266, 0.6554, 0.1828], ["N", "2i", 0.1058, 0.5213, 0.1815], ["N", "2i", 0.1945, 0.6998, 0.4006], ["N", "2i", 0.2611, 0.9222, 0.6256], ["N", "2i", 0.37, 0.9456, 0.7574], ["N", "2i", 0.4025, 0.707, 0.6227], ["N", "2i", 0.4531, 0.8191, 0.7557], ["H", "2i", 0.0414, 0.8796, 0.3529], ["H", "2i", 0.29, 0.4699, 0.3493], ["H", "2i", 0.4156, 0.114, 0.9153], ["H", "2i", 0.4645, 0.1954, 0.0865]], "relaxed_in": "r²SCAN+rVV10", "starting_structure": "a measured one from the Crystallography Open Database"}, "ground_state": {"method": "r²SCAN+rVV10", "program": "dft", "energy_above_hull_meV_per_atom": 234, "magnetic_order": "none"}, "notes_on_the_results": {"notes": ["Without the coupling, neither edge is a threefold level that lies clear of the other bands, so no split-off energy is given."]}, "run_times": {"this_property": ["r²SCAN single point, 2 runs (32 atoms): 6 s (40 k-points) and 14 s (144 k-points) on 16 vCPUs (AMD EPYC).", "r²SCAN single point with band energies, 2 runs (32 atoms, 40 k-points): 8 s (bands at 29 k-points) and 16 s (bands at 101 k-points) on 16 vCPUs (AMD EPYC).", "r²SCAN+SOC single point with band energies (32 atoms, 40 k-points, with a search for the band edges over many further k-points): 18 s on 16 vCPUs (AMD EPYC).", "Together these used 17 vCPU-minutes."]}}